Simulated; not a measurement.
{"formula": "Ca2MgAsP", "space_group": "Cmc2_1", "property": "lattice thermal conductivity", "of": {"temperature_K": 600}, "method": {"name": "the phonons' Boltzmann equation with three-phonon, four-phonon and isotope scattering, and wave-like tunnelling between branches, on forces from r²SCAN", "program": "The DFT code, phono3py 4.13 and FourPhonon 1.3, with our own scripts for the force constants", "known_error": "In our test of r²SCAN near 300 K on 44 crystals that are bonded in three dimensions, it lay typically 13% above single crystals' measured values and 50% above polycrystals', and one in ten was off by a factor of 2."}, "notes": ["Ca and Mg are ordered here on sites with like surroundings, over which a real sample may mix them at random. The conductivity is the ordered model's. Scattering by disorder is left out, so the disordered alloy's may be several times lower, above all where it mixes unlike masses.", "The conductivity is a mean over directions, for the perfect lattice as it is at 0 K, whether or not that survives to this temperature.", "The force constants were fitted to the forces in 142 randomly displaced supercells, with Born charges found by perturbation theory with r²SCAN.", "The strongest bonds set the cubic forces' share, which says little of a loosely held atom.", "The carriers' medians are weighted by the heat that each mode carries, and that of the free path needn't be the product of the other two. These medians follow whichever modes still carry the heat, so more scattering can raise them.", "Branches are counted from the lowest at each wavevector.", "The phonons' mesh has 810 wavevectors, and a listed mode's share of the heat is that of all its equivalent wavevectors together. The modes nearest Γ also stand for the longer waves that the mesh misses, so their shares, and those of the lowest frequencies, depend on the mesh.", "Tunnelling between branches is in the conductivity, and is left out of the shares of the heat and of the medians.", "An element's sites are numbered in the order in which the structure lists them.", "Wavevectors q are in the reciprocal axes of the conventional cell. After ≡ comes the shortest equivalent one.", "The remaining notes are on the crystal's structure and ground state.", "The gap in r²SCAN is typically 20 to 30% too narrow, by our tests."], "values": {"conductivity_W_per_m_K": 1.8, "conductivity_by_axis_W_per_m_K": {"a": 2.3, "b": 1.4, "c": 1.7}, "isotopically_pure_conductivity_W_per_m_K": 1.8, "conductivity_in_100_nm_grains_W_per_m_K": 1.5, "conductivity_by_axis_within_one_100_nm_grain_W_per_m_K": {"a": 2.0, "b": 1.1, "c": 1.4}, "frequency_below_which_heat_is_carried_in_100_nm_grains_cm-1": {"50%": 69, "90%": 177}, "percent_of_heat_by_the_lowest_three_branches_in_100_nm_grains": 70, "lattice_thermal_diffusivity_mm2_per_s": 1.1, "isochoric_heat_capacity_MJ_per_m3_K": 1.66, "heat_carriers": {"median_free_path_nm": 14, "median_speed_km_per_s": 2.8, "median_lifetime_ps": 4.4, "percent_of_heat_capacity_that_carries_half_the_heat": 1.0}, "frequency_below_which_heat_is_carried_cm-1": {"50%": 58, "90%": 153}, "percent_of_heat_by_frequency_cm-1": {"0 to 25": 11, "25 to 50": 32, "50 to 75": 22, "75 to 100": 12, "100 to 125": 9, "125 to 150": 5, "150 to 175": 2, "175 to 200": 2, "200 to 225": 2, "over 225": 5}, "percent_of_heat_by_branch": {"1": 26, "2": 23, "3": 27, "4": 3, "5": 4, "6": 3, "7 to 30": 14}, "modes_that_carry_the_most_heat": [{"branch": 3, "at": "q = (1/15, 0, 0)", "equivalent_wavevectors": 2, "frequency_cm-1": 33, "speed_km_per_s": 6.1, "lifetime_ps": 21, "percent_of_heat": 3.2}, {"branch": 3, "at": "q = (0, 1/3, 1/9)", "equivalent_wavevectors": 4, "frequency_cm-1": 47, "speed_km_per_s": 5.1, "lifetime_ps": 11, "percent_of_heat": 2.7}, {"branch": 3, "at": "q = (0, 0, 1/9)", "equivalent_wavevectors": 2, "frequency_cm-1": 25, "speed_km_per_s": 4.8, "lifetime_ps": 26, "percent_of_heat": 2.5}, {"branch": 2, "at": "q = (1/15, 1/3, 1/9)", "equivalent_wavevectors": 8, "frequency_cm-1": 35, "speed_km_per_s": 3.4, "lifetime_ps": 14, "percent_of_heat": 2.4}, {"branch": 1, "at": "q = (1/15, 0, 1/9)", "equivalent_wavevectors": 4, "frequency_cm-1": 23, "speed_km_per_s": 3.0, "lifetime_ps": 33, "percent_of_heat": 2.3}, {"branch": 3, "at": "q = (0, 1/3, 0)", "equivalent_wavevectors": 2, "frequency_cm-1": 38, "speed_km_per_s": 5.3, "lifetime_ps": 12, "percent_of_heat": 2.1}, {"branch": 1, "at": "q = (0, 0, 1/9)", "equivalent_wavevectors": 2, "frequency_cm-1": 16, "speed_km_per_s": 3.2, "lifetime_ps": 50, "percent_of_heat": 2.0}, {"branch": 3, "at": "q = (1/15, 0, 1/9)", "equivalent_wavevectors": 4, "frequency_cm-1": 44, "speed_km_per_s": 5.9, "lifetime_ps": 7.5, "percent_of_heat": 2.0}], "heat_capacity_weighted_anharmonic_linewidth_percent_of_frequency": 2.9, "cubic_forces_at_classical_thermal_displacements_percent_of_harmonic": 25, "four_phonon_percent_of_heat_carrying_phonons_scattering": 9, "tunnelling_percent_of_conductivity": 13}, "structure": {"cell": {"a": 4.219, "b": 15.943, "c": 7.286}, "sites": [["Ca", "4a", 0, 0.0388, 0], ["Ca", "4a", 0, 0.2051, 0.35], ["Mg", "4a", 0, 0.4016, 0.1576], ["As", "4a", 0, 0.4375, 0.7951], ["P", "4a", 0, 0.1755, 0.7465]], "relaxed_in": "r²SCAN", "starting_structure": "a calculated one from the Open Quantum Materials Database"}, "ground_state": {"method": "r²SCAN", "program": "dft", "energy_above_hull_meV_per_atom": 0, "magnetic_order": "none"}, "notes_on_the_results": {"notes": ["The conductivity would be 9% higher without four-phonon scattering, and unchanged in the relaxation-time approximation.", "Our own correction for the longest sound waves, which phono3py's mesh samples poorly, gives 11% of the conductivity.", "The grains' walls are taken to scatter every phonon. The conductivity in grains includes 0.23 W/(m K) of tunnelling, which was calculated again with the walls' scattering added to the modes' widths. The values by axis within one grain include tunnelling.", "Tunnelling isn't calculated again for the mean values without four-phonon scattering and with one isotope of each element, but is held at 0.23 W/(m K).", "By the fitted force constants, the lowest optical mode at Γ is 100 cm⁻¹, moving the atoms mostly along b, with 57% of its kinetic energy on As, 27% on Ca (21% on Ca2) and 12% on P; and the lowest mode of the waves that double the cell, at the zone-boundary point q = (1, 0, 0) ≡ (0, 1, 0), is 55 cm⁻¹, moving the atoms mostly along c, with 50% of its kinetic energy on As, 31% on Ca (24% on Ca1) and 12% on Mg. A mode can be low because its atoms are heavy, so these shares needn't show which atom is held most loosely.", "A separate calculation of its harmonic spectrum, by frozen waves, found no imaginary mode at its own wavevectors."]}, "run_times": {"this_property": ["Drawing of randomly displaced supercells: 1 s on 4 vCPUs (AMD EPYC).", "r²SCAN single point, 88 runs: from 6 s (40 atoms, 2×2×2 k-mesh) to 28 s (50 atoms, 18 k-points) on 16 vCPUs (AMD EPYC), summing to 19 min.", "r²SCAN single point, 58 runs: from 12 s (30 atoms, 2×2×2 k-mesh) to 33 s (40 atoms, 6 k-points) on 4 vCPUs (AMD EPYC), summing to 21 min.", "r²SCAN DFPT permittivity and Born charges with their ground state (10 atoms, 60 k-points, further k-points of its own for the field's response): 21 s on 16 vCPUs (AMD EPYC).", "phono3py and FourPhonon, phonon Boltzmann transport with three-phonon scattering and randomly sampled four-phonon processes, after a fit of force constants to given forces (10 atoms, 810 three-phonon q-points): 3.5 min on 16 vCPUs (Intel Xeon).", "Together these used 7.6 vCPU-hours."]}}